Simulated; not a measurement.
{"formula": "K3LiU2Te6", "space_group": "C2/m", "property": "magnetic ground state among collinear orders", "method": {"name": "r²SCAN+rVV10", "program": "dft", "known_error": "On compounds of Ce, Yb and the actinides in our tests, it told rightly whether a magnet has a net moment or is an antiferromagnet in 29 of 41, and gave moments to 30 of 43 that have no magnetic order. Its competing phases and elements may have used any of our builds. Put on one zero, their energies agreed within 0.13 meV per atom in nine of ten, but about one magnetic run in fifty ended in another state."}, "notes": ["The moments are spins alone, and a site's is that within a sphere whose radius is about 0.4 of its atom's shortest bond.", "A label such as Te1 counts that element's sites, in the structure's order.", "The values with spin–orbit coupling rest on a further run, with no atom moved and the spins started along c. All the others leave it out. A small change in an actinide's spin doesn't show that the coupling matters little.", "The polarisation is averaged over about 0.1 eV.", "A partly filled 5f shell has several states in r²SCAN, and a calculation can end in one that is up to 0.1 eV per atom above the lowest, with another gap and another ranking of the magnetic orders. In our tests, r²SCAN's volumes for metals with moments on uranium ran from 4% too small to 7% too large.", "The moments on uranium are the spins alone, without the orbital moment, which opposes the spin and is usually as large or larger. The real moments on uranium, and their order, may be quite different, and in many such metals they vanish.", "The ground state's two gaps alone don't show whether spin–orbit coupling has inverted the bands.", "r²SCAN+rVV10 can give a metal moments that are too large, or that the real one lacks, and can choose the wrong order."], "caution": "Some of these results are doubtful; see the notes after them.", "values": {"magnetic_order": "ferromagnetic", "kind_of_order_is_decided_in_this_method": false, "net_moment_μB_per_formula_unit": 4.0, "magnetisation_T": 0.11, "site_moments_μB": {"U": 2.23, "Te1": -0.1, "Te2": -0.1}, "spin_polarisation_at_fermi_level_percent": 100, "whole_band_gap_of_the_insulating_spin_eV": 2.23, "with_spin_orbit": {"sizes_of_spin_moments_μB": {"U": 2.07}, "net_spin_moment_μB_per_formula_unit": 3.82}, "without_it_on_the_same_k_points": {"sizes_of_spin_moments_μB": {"U": 2.11}, "net_spin_moment_μB_per_formula_unit": 4.0}, "list_of_orders": [{"order": "spins opposed in half of the U–U pairs at 4.48 Å, none at 4.50 Å and none at 8.47 Å", "energy_meV_per_magnetic_atom": -39}, {"order": "spins opposed in all of the U–U pairs at 4.48 Å, all at 4.50 Å and none at 8.47 Å", "energy_meV_per_magnetic_atom": -6.6}, {"order": "spins opposed in all of the U–U pairs at 4.48 Å, all at 4.50 Å and all at 8.47 Å", "energy_meV_per_magnetic_atom": -6.6}, {"order": "parallel spins", "energy_meV_per_magnetic_atom": 0}]}, "structure": {"cell": {"a": 7.765, "b": 13.45, "c": 8.473, "beta": 107.71}, "sites": [["K", "2a", 0, 0, 0], ["K", "4g", 0, 0.3378, 0], ["Li", "2d", 0, 0.5, 0.5], ["U", "4h", 0, 0.1672, 0.5], ["Te", "4i", 0.2283, 0, 0.7084], ["Te", "8j", 0.2414, 0.3289, 0.7108]], "relaxed_in": "r²SCAN+rVV10", "starting_structure": "a calculated one from the Alexandria database"}, "ground_state": {"method": "r²SCAN+rVV10", "program": "dft", "energy_above_hull_meV_per_atom": 8}, "notes_on_the_results": {"notes": ["By their coarse meshes of k-points, the list's energies can be several meV off.", "The magnetic order is undecided, since the states that were compared may fill their orbitals differently. The values are for the one that ends lowest.", "This is the lowest state found from 13 collinear starts. The list's distances and energies, per U, are from rougher runs with fewer k-points, on the structure relaxed from parallel spins. With the two compared states relaxed and with the full k-points, the best other state lies 8.7 meV per U higher. The gap depends on the magnetic order: on the k-points of the final runs in r²SCAN+rVV10, an order with opposed spins at +8.7 meV per U has a gap of about 0.4 eV, where the given order has none. The list leaves out further states, from +0.1 up.", "The rougher runs and the final ones disagree by far more than their k-points explain, so they probably reached different fillings of the orbitals. So the differences from parallel spins in the list aren't couplings of the spins, and the order is in doubt.", "It is a half-metal, with its gap in the minority spin. DFT can miss strong correlation in the 5f bands of uranium, so the real states at the Fermi level may be quite different."]}}